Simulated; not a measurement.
{"formula": "MgS", "space_group": "F-43m", "property": "core-level binding energy in X-ray photoemission", "of": {"line": "Mg 2p3/2"}, "method": {"name": "HSE06 without the valence electrons' spin–orbit coupling, with a core electron taken out of one atom in a supercell of 32 atoms, and the valence electrons relaxed (ΔSCF)", "program": "dft", "known_error": "In our tests without moments, this calculation in HSE06 missed 25 measured lines of B to Ti by 0.45 eV on average, mostly on the low side."}, "notes": ["The hole leaves the supercell charged. The DFT code adds 0.62 eV for its periodic images, with the electrons' permittivity of 3.8 that it gives in r²SCAN.", "Counted from the valence band's top, an energy tells as much of that top as of the atom's charge, and a spectrum that is counted from the Fermi level would lie higher.", "The energies are the calculation's own, with no measured line to set their scale. In the supercell, the DFT code's search for a lower state of the electrons was off. Satellites, vibrations and surfaces are left out.", "The remaining notes are on the crystal's structure and ground state.", "The gap in r²SCAN is typically 20 to 30% too narrow, by our tests."], "structure": {"cell": {"a": 5.663}, "sites": [["Mg", "4a", 0, 0, 0], ["S", "4c", 0.25, 0.25, 0.25]], "relaxed_in": "r²SCAN", "starting_structure": "a calculated one from the Open Quantum Materials Database"}, "values": {"binding_energy_from_the_valence_band_top_eV": 48.29, "counted_from": "the valence band's top"}, "ground_state": {"method": "r²SCAN", "program": "dft", "energy_above_hull_meV_per_atom": 31, "magnetic_order": "none"}, "notes_on_the_results": {"notes": ["The same calculation in plain r²SCAN gives 50.06 eV. Part of that difference is the core's own, and alike in all of the element's crystals.", "The remaining notes are on the crystal's structure and ground state.", "The crystal lies 31 meV per atom above another structure of this formula, a measured one (COD 9008672) in space group Fm-3m."]}, "run_times": {"this_property": ["HSE06 single point (2 atoms, 128 k-points): 3 s on 16 vCPUs (AMD EPYC).", "r²SCAN DFPT permittivity and Born charges with their ground state (2 atoms, 6×6×6 k-mesh, 6×6×6 k-mesh for the density and further k-points of its own for the field's response): 7 s on 4 vCPUs (AMD EPYC).", "pydefect, image-charge correction: 2 s on 4 vCPUs (Intel Xeon).", "HSE06 ΔSCF core-level binding energy from a ground state and a spin-polarised core-hole run (32 atoms, 2×2×2 k-mesh): 3.1 min on 16 vCPUs (AMD EPYC).", "r²SCAN single point (2 atoms, 128 k-points): 4 s on 4 vCPUs (AMD EPYC).", "r²SCAN ΔSCF core-level binding energy from a ground state and a spin-polarised core-hole run (32 atoms, 2×2×2 k-mesh): 9 s on 16 vCPUs (AMD EPYC).", "Together these used 53 vCPU-minutes."]}}